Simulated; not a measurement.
{"formula": "In4As3S", "space_group": "I-42m", "property": "electron–phonon coupling and superconductivity", "method": {"name": "Harmonic phonons and their coupling to the electrons by linear response in r²SCAN, without spin–orbit coupling, and then the isotropic Eliashberg equations, with an assumed μ* of 0.13, the conventional value (arXiv:cond-mat/9604124), which we take at the phonons' root mean square energy", "program": "dft", "known_error": "In our tests on 39 superconductors it gave 0.3 to 5.5 times the measured transition temperature, and typically 1.3 times, on 20 its λ was typically 1.5 times the value inferred from experiment, and a few metals that hardly superconduct, or don't, got transitions of up to 12 K."}, "notes": ["The mesh of phonons stands for a supercell 17 Å wide. The electrons' smearing of 0.4 eV, with which the phonons were calculated, can hide a weak charge-density wave. For the sums over the Fermi surface, the phonons and their coupling were interpolated onto a much denser mesh.", "A transition temperature of zero means that none was found down to 0.1 K.", "Our own script gets the gap at 0 K, which is Δ and not 2Δ, from the isotropic transition by Mitrović's fit, the coherence length from that gap, and the penetration depth from λ and the plasma energy, as means over directions for a crystal without defects."], "caution": "Some of these results are doubtful; see the notes after them.", "values": {"electron_phonon_coupling_lambda": 0.43, "lambda_by_the_element_that_moves": {"In": 0.24, "As": 0.14, "S": 0.04}, "three_lowest_branches_share_of_lambda_percent": 30, "most_strongly_coupled_share_of_the_zone_that_gives_half_of_lambda_percent": 45, "superconducting_temperature_K": 0.24, "superconducting_temperature_at_other_mu_star_K": {"0.10": 0.52, "0.16": 0}, "superconducting_temperature_anisotropic_K": 0.26, "superconducting_temperature_by_mcmillans_formula_K": 0.32, "superconducting_temperature_by_allen_and_dynes_formula_K": 0.32, "superconducting_gap_meV": 0.037, "london_penetration_depth_nm": 70, "coherence_length_nm": 2800, "sommerfeld_coefficient_with_phonon_enhancement_mJ_per_K2_per_mol_of_formula_units": 6.9, "states_of_both_spins_at_fermi_level_per_eV_per_atom": 0.25, "plasma_energy_eV": 3.4, "root_mean_square_fermi_speed_1e6_m_per_s": 0.71, "coupling_weighted_logarithmic_mean_phonon_energy_meV": 9.3, "coupling_weighted_root_mean_square_phonon_energy_meV": 15, "lambda_times_mean_square_phonon_energy_meV2": 94, "phonon_energy_below_which_half_of_lambda_lies_meV": 7.2, "highest_phonon_energy_meV": 27}, "structure": {"cell": {"a": 6.129, "c": 12.191}, "sites": [["In", "8i", 0.2497, 0.2497, 0.375], ["As", "2a", 0, 0, 0], ["As", "4d", 0, 0.5, 0.25], ["S", "2b", 0, 0, 0.5]], "relaxed_in": "r²SCAN+rVV10", "starting_structure": "a calculated one from the Alexandria database"}, "ground_state": {"method": "r²SCAN+rVV10", "program": "dft", "energy_above_hull_meV_per_atom": 112, "magnetic_order": "none"}, "notes_on_the_results": {"notes": ["The values aren't for the structure given, but for the one to which it relaxes again in r²SCAN without dispersion forces, where its volume is 1.5% larger.", "The anisotropic transition temperature is from equations that let the gap vary over the Fermi surface, and follow the density of states away from the Fermi level. At a quarter of that temperature, the middle 90% of the states at the Fermi level have gaps of 0.032 to 0.044 meV, a spread of 31% of their mean. With a transition under 1 K, that spread is unsure, and isn't among the values.", "With an eighth of the points on the mesh for the Fermi surface, λ comes out within 1%, and the transition within 0.1 K. The density of states on the mesh for the Fermi surface is 3% below the converged one, so λ is probably about as much too low. The figure that is given for the states at the Fermi level is the converged one, and not the mesh's. There were 2 runs, in which the phonons' mesh, the k-points and the Fermi surface's mesh stood for supercells of the following widths. At 12, 37 and 98 Å, some phonons came out imaginary between the calculated wavevectors. The run at 17, 35 and 104 Å gave this result. Since another run had very soft or imaginary phonons, the crystal may be nearly unstable, and the result is rougher than usual. At q = (0.5, 0, 0.5) in the reciprocal axes of the cell that is given, where a distortion would double the primitive cell, the phonons are merely interpolated, so an instability there could be missed."]}, "run_times": {"this_property": ["r²SCAN single point, 2 runs (8 atoms): 12 s (36 k-points) and 12 s (392 k-points) on 4 vCPUs (AMD EPYC).", "r²SCAN relaxation (8 atoms, 200 k-points, 4 steps): 23 s on 4 vCPUs (Intel Xeon 6975P-C).", "r²SCAN DFPT electron–phonon coupling with its ground state, Boltzmann resistivity and Eliashberg equations, stopped early after an imaginary phonon (8 atoms, 243 k-points, 9-point q-mesh): 28 min on 60 vCPUs (AMD EPYC).", "r²SCAN DFPT electron–phonon coupling with its ground state, Boltzmann resistivity and Eliashberg equations (8 atoms, 128 k-points, 16-point q-mesh, 3,456-point fine k- and q-mesh): 54 min on 60 vCPUs (AMD EPYC).", "Together these used 82 vCPU-hours."]}}